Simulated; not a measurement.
{"formula": "MgIr2Zn3Ge2", "space_group": "P3m1", "property": "electric field gradients and quadrupole couplings", "method": {"name": "r²SCAN", "program": "dft", "known_error": "These runs use's own PAW data, which differ from the ground state's."}, "notes": ["The gradients are for atoms at rest. Vzz is the tensor's principal value of largest size. A coupling is the size of eQVzz/h, for the isotope's tabulated quadrupole moment Q (Stone, IAEA, INDC(NDS)-0833, 2021). A site's number counts its element's sites in the structure's order.", "Spin–orbit coupling is left out, which can move the gradients at and beside Ir. In our tests it moved some heavy elements' by next to nothing, and Bi's in Bi₂Se₃ by over half."], "caution": "Some of these results are doubtful; see the notes after them.", "values": {"sites": {"Mg": {"Vzz_1e21_V_per_m2": -0.8, "asymmetry": 0.0, "isotope": "25Mg", "quadrupole_coupling_size_MHz": 3.85, "highest_NQR_line_MHz": 1.15}, "Ir1": {"Vzz_1e21_V_per_m2": -9.84, "asymmetry": 0.0, "Vzz_axis": "along c (towards a neighbouring Zn)", "isotope": "191Ir", "quadrupole_coupling_size_MHz": 194, "highest_NQR_line_MHz": 97.1}, "Ir2": {"Vzz_1e21_V_per_m2": -4.98, "asymmetry": 0.0, "Vzz_axis": "along c (towards a neighbouring Zn)", "isotope": "191Ir", "quadrupole_coupling_size_MHz": 98.3, "highest_NQR_line_MHz": 49.1}, "Zn1": {"Vzz_1e21_V_per_m2": -4.09, "asymmetry": 0.0, "isotope": "67Zn", "quadrupole_coupling_size_MHz": 12.1, "highest_NQR_line_MHz": 3.62}, "Zn2": {"Vzz_1e21_V_per_m2": -2.39, "asymmetry": 0.0, "isotope": "67Zn", "quadrupole_coupling_size_MHz": 7.05, "highest_NQR_line_MHz": 2.11}, "Zn3": {"Vzz_1e21_V_per_m2": -3.2, "asymmetry": 0.0, "isotope": "67Zn", "quadrupole_coupling_size_MHz": 9.43, "highest_NQR_line_MHz": 2.83}, "Ge1": {"Vzz_1e21_V_per_m2": 20.1, "asymmetry": 0.0, "isotope": "73Ge", "quadrupole_coupling_size_MHz": 95.1, "highest_NQR_line_MHz": 15.9}, "Ge2": {"Vzz_1e21_V_per_m2": 21.7, "asymmetry": 0.0, "isotope": "73Ge", "quadrupole_coupling_size_MHz": 103, "highest_NQR_line_MHz": 17.1}}}, "structure": {"cell": {"a": 4.181, "c": 8.345}, "sites": [["Mg", "1a", 0, 0, 0], ["Ir", "1a", 0, 0, 0.3288], ["Ir", "1b", "1/3", "2/3", 0.8232], ["Zn", "1a", 0, 0, 0.6427], ["Zn", "1b", "1/3", "2/3", 0.1547], ["Zn", "1b", "1/3", "2/3", 0.5056], ["Ge", "1c", "2/3", "1/3", 0.3207], ["Ge", "1c", "2/3", "1/3", 0.8189]], "relaxed_in": "r²SCAN", "starting_structure": "a calculated one from the Open Quantum Materials Database"}, "ground_state": {"method": "r²SCAN", "program": "dft", "energy_above_hull_meV_per_atom": 0, "magnetic_order": "none"}, "notes_on_the_results": {"notes": ["By Löwdin's projections in the DFT code, Ir1's d orbitals hold 8.38 electrons, and dxy + dx²−y² − (dxz + dyz)/2 − dz² is −0.12, with z along the axis of Vzz; Ir2's d orbitals hold 8.39 electrons, and dxy + dx²−y² − (dxz + dyz)/2 − dz² is −0.07, with z along the axis of Vzz. These counts move charge from anions to cations, so they compare only between sites with like neighbours, and to about 0.03 electron. A positive imbalance makes Vzz more positive, but uneven p orbitals, which aren't counted, often outweigh it.", "The gradient at Ir1 and Ir2 is less sure than the known error says.", "At Mg, Zn1, Zn2, Zn3, Ge1 and Ge2, a coarser mesh of k-points may change the gradient by up to a quarter, or by 0.04 × 10²¹ V/m² where it is small."]}, "run_times": {"this_property": ["r²SCAN single point with electric field gradients (8 atoms, 4,000 k-points): 4.2 min on 4 vCPUs (Intel Xeon).", "r²SCAN single point with electric field gradients on a coarser k-mesh as a check (8 atoms, 1,800 k-points): 2.3 min on 4 vCPUs (Intel Xeon).", "r²SCAN single point (8 atoms, 882 k-points): 54 s on 4 vCPUs (AMD EPYC).", "Together these used 30 vCPU-minutes."]}}